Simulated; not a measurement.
{"formula": "Au2InGeTe4", "space_group": "I-4", "property": "Bader charges", "method": {"name": "r²SCAN+rVV10, with Bader's analysis of the density", "program": "our DFT code", "known_error": "In our tests on over 100 crystals, our DFT code's and VASP's mean charges of an element differed by 0.01 e in the median, and by about 0.3 e at most, in perchlorates, where our DFT code's match a calculation with all the electrons."}, "notes": ["A Bader charge is not an oxidation state: in a salt it's usually smaller, and in an alloy it also counts how the atoms share the space.", "Our own script averages the atoms' charges, and gives any maximum of the density on a bond between two like atoms of a non-metal or metalloid to those atoms.", "Electrons between the atoms, as in an electride, count as an atom's unless the density has a maximum there.", "The values leave out spin–orbit coupling."], "values": {"mean_charges_e": {"Au": -0.26, "In": 0.78, "Ge": 0.41, "Te": -0.17}, "mean_basin_volumes_Å3": {"Au": 29.6, "In": 25.4, "Ge": 24.1, "Te": 37.3}}, "structure": {"cell": {"a": 6.385, "c": 12.653}, "sites": [["Au", "2a", 0, 0, 0], ["Au", "2c", 0, 0.5, 0.25], ["In", "2b", 0, 0, 0.5], ["Ge", "2d", 0, 0.5, 0.75], ["Te", "8g", 0.2401, 0.2463, 0.1273]], "relaxed_in": "r²SCAN+rVV10", "starting_structure": "a calculated one from the Alexandria database"}, "ground_state": {"method": "r²SCAN+rVV10", "program": "our DFT code", "energy_above_hull_meV_per_atom": 133, "magnetic_order": "none"}, "run_times": {"this_property": ["Our DFT code, r²SCAN+rVV10 single point with Bader charges (8 atoms, 432 k-points): 26 s on 16 vCPUs (AMD EPYC)."]}}